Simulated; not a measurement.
{"formula": "KEuGeS4", "space_group": "P2_1", "property": "the electronic and static permittivities, Born charges and optical vibrations at Γ", "method": {"name": "the dielectric response, starting from the crystal as relaxed in HSE06", "program": "our DFT code", "as_run": ["Our DFT code calculated the response to a field and the vibrations at Γ by perturbation theory in HSE06, for the relaxed crystal, in its magnetic order. The force constants come from a coarser k-mesh than usual, on which soft polar vibrations come out too soft."], "in_general": "Perturbation theory gives the electronic permittivity and, except in most magnets, the Born charges. Where it can't take the ground state's functional, another stands in. Harmonic vibrations give the ions' part. Against measurements, r²SCAN's electronic permittivity was typically 5% off (HSE06's 2%), at worst 31% high or 66% low, and the top frequency 3%. Across 120 crystals, r²SCAN's static permittivity was typically 4% off below 20, and 21% above. Our DFT code gives the electrons' response and force constants. A repeat uses VASP. Our own scripts take slopes where runs give only forces or Berry phases, impose symmetry and sum rules, find the modes, and apply Gonze and Lee's formulas.", "caveats": ["In our test on EuS, HSE06's electronic permittivity was about two fifths above the measured one."]}, "notes": ["Our DFT code calculated the response to a field and the vibrations at Γ by perturbation theory in HSE06, for the relaxed crystal, in its magnetic order. The force constants come from a coarser k-mesh than usual, on which soft polar vibrations come out too soft.", "In our test on EuS, HSE06's electronic permittivity was about two fifths above the measured one."], "caution": "Some of these results are doubtful; see the notes after them.", "values": {"electronic_permittivity": null, "static_permittivity": null, "refractive_index": null, "birefringence": null, "lowest_optical_vibration_at_Γ_in_cm⁻¹": null, "highest_vibration_at_Γ_without_the_longitudinal_shift_in_cm⁻¹": null, "highest_vibration_at_Γ_with_the_longitudinal_shift_in_cm⁻¹": null}, "structure": {"cell": {"a": 6.628, "b": 6.752, "c": 8.718, "beta": 106.9}, "sites": [["K", "2a", 0.2326, 0, 0.4343], ["Eu", "2a", 0.2684, 0.9744, 0.9459], ["Ge", "2a", 0.274, 0.5173, 0.1743], ["S", "2a", 0.0687, 0.5822, 0.93], ["S", "2a", 0.0736, 0.5225, 0.3337], ["S", "2a", 0.4805, 0.2503, 0.7798], ["S", "2a", 0.4706, 0.2476, 0.1991]], "relaxed_in": "HSE06", "starting_structure": "a measured one from the Crystallography Open Database"}, "notes_on_the_results": {"notes": ["This tool's values are printed only as calculated, and are too unsure to count as results. It has a soft vibration that may be polar, which may need a finer k-mesh than is used for a cell of this size.", "Electronic permittivity ε∞, with the ions held: 4.87 along b, and from 3.66 to 5.36 in the plane of a and c, with a mean of 4.63. Well below the gap and above the vibrations, the mean gives a refractive index of 2.152, and the birefringence is 0.400.", "Born charges in e, as means over directions, with their range over an element's sites: K +1.40, Eu +3.15, Ge +2.44, S −1.78 to −1.74.", "Static permittivity, with the ions free and the cell held: 12.0 along b, and from 7.20 to 12.0 in the plane of a and c, with a mean of 10.4. Of the 5.79 that the ions add to the mean, 0.80 comes from the vibration at 109 cm⁻¹ (kinetic energy 87% K), 0.77 from that at 54 cm⁻¹ (88% K) and 0.56 from that at 139 cm⁻¹ (46% Eu, 30% S and 24% Ge). The polar vibrations' mean frequency, weighted by what each adds and taken over inverse squares, is 93 cm⁻¹.", "Optical vibrations at Γ, without the longitudinal shift, run from 54 to 422 cm⁻¹, and number 39. The lowest one's kinetic energy is 88% K, and the highest one's 64% S and 35% Ge. With the field that a long polar wave brings, the highest frequency in any direction is 442 cm⁻¹."], "on_the_method": {"caveats": ["This tool's values are printed only as calculated, and are too unsure to count as results. It has a soft vibration that may be polar, which may need a finer k-mesh than is used for a cell of this size."]}}, "run_times": {"this_calculation": ["Our DFT code, HSE06 DFPT Γ-point phonons with their ground state (14 atoms, 12 k-points, spin-polarised): 88 min on 32 vCPUs (AMD EPYC).", "Our DFT code, HSE06 single point (14 atoms, 24 k-points, spin-polarised): 89 s on 16 vCPUs (AMD EPYC).", "Our DFT code, HSE06 DFPT permittivity and Born charges with their ground state (14 atoms, 24 k-points, spin-polarised): 1.7 h on 32 vCPUs (Intel Xeon).", "Together these used 101 vCPU-hours."]}}